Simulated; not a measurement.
{"formula": "NiAuO2", "space_group": "R-3m", "property": "magnetocrystalline anisotropy and orbital moments", "method": {"name": "r²SCAN with spin–orbit coupling, by second variation with a local stand-in for r²SCAN's exchange–correlation kernel in the spins' response", "program": "dft", "known_error": "On 20 ferromagnetic metals in our tests, given their measured structures and orders, it had the measured easy direction for 15 and the anisotropy constant within a factor of two for 10, but another order can reverse its sign."}, "notes": ["These values belong to the calculated collinear order, which may well not be the real one, and another order would have others.", "The finest k-mesh has 6,400 points, with 39 empty bands and a smearing of 0.1 eV.", "The remaining notes are on the crystal's structure and ground state.", "r²SCAN+U can choose the wrong magnetic order, or give one to a crystal that really has none."], "caution": "The crystal's structure or ground state is in some doubt; see the notes after the results.", "values": {"anisotropy_constant_MJ_per_m3": null}, "structure": {"cell": {"a": 2.98, "c": 18.051}, "sites": [["Ni", "3a", 0, 0, 0], ["Au", "3b", 0, 0, 0.5], ["O", "6c", 0, 0, 0.3892]], "relaxed_in": "r²SCAN+U (U = 2.4 eV on Ni)", "starting_structure": "a calculated one from the Materials Project"}, "ground_state": {"method": "r²SCAN+U", "program": "dft", "energy_above_hull_meV_per_atom": 0, "magnetic_order": "ferromagnetic", "kind_of_order_is_decided_in_this_method": false}, "notes_on_the_results": {"notes": ["None of the figures below is given as a value, since it is an oxide or a halide that comes out as a metal, which is often false and then spoils the anisotropy.", "Spin–orbit coupling is added to the collinear state by second variation. In r²SCAN the spin moments within atomic spheres are Ni 1.18, Au −0.13 μB. This calculation leaves out the U, so its moments and gap differ from the ground state's. The net spin moment gives μ₀M = 0.26 T.", "The easy axis comes out as c. Spins at right angles to it, along a, cost 0.326 meV per magnetic atom more, so K = 1.13 MJ/m³, to within about 0.28 from the k-points and their smearing.", "Orbital moments within atomic spheres, in second variation, with the spins along c and then along a, and positive where parallel to the atom's spin: Ni 0.054 and 0.051; Au 0.032 and 0.063 μB.", "The remaining notes are on the crystal's structure and ground state.", "The magnetic order is undecided, since the lowest states are too close to rank with confidence.", "The crystal comes out as a metal with its U, which suits insulators: a U favours moments, and an order of charges or orbitals that would open a gap can be missed."]}, "run_times": {"this_property": ["r²SCAN single point with force-theorem magnetic anisotropy (4 atoms, 800 k-points, spin-polarised): 31 s on 4 vCPUs (Intel Xeon).", "r²SCAN single point with force-theorem magnetic anisotropy (4 atoms, 800 k-points, 6,400-point k-mesh for the non-self-consistent bands, spin-polarised): 16 s on 16 vCPUs (AMD EPYC).", "pymatgen, Ewald sums of magnetic dipoles: 1 s on 4 vCPUs (Intel Xeon).", "Together these used 6.4 vCPU-minutes."]}}